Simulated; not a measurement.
{"formula": "Nb6MnGa", "space_group": "Pm-3", "property": "magnetic moments under pressure", "method": {"name": "r²SCAN, from cells of slightly less and more volume with the shape and atoms relaxed, at 0 K", "program": "dft", "known_error": "In our tests of r²SCAN on three strongly magnetic metals, the net moment's fall with pressure was within 12% of the measured one in two of them, but three times too small in YFe₂, and in 29 crystals whose d ln m/d ln V was 1 or more, another meta-GGA found no magnetic order in half, and typically differed by a factor of two in the rest."}, "notes": ["The remaining notes are on the crystal's structure and ground state.", "r²SCAN can give a metal moments that are too large, or that the real one lacks, and can choose the wrong order."], "structure": {"cell": {"a": 5.159}, "sites": [["Nb", "6f", 0.2452, 0, 0.5], ["Mn", "1a", 0, 0, 0], ["Ga", "1b", 0.5, 0.5, 0.5]], "relaxed_in": "r²SCAN", "starting_structure": "a calculated one from the Alexandria database"}, "values": {"log_moment_slope_with_log_volume": 1.9, "hydrostatic_bulk_modulus_GPa": 162}, "ground_state": {"method": "r²SCAN", "program": "dft", "energy_above_hull_meV_per_atom": 0, "magnetic_order": "ferrimagnetic"}, "notes_on_the_results": {"notes": ["With 2% less and more volume (steps of 0.02 in ln V), and the shape and atoms relaxed, in the same magnetic order, the pressure changes by +3.36 and −3.11 GPa, which is a bulk modulus of 162 GPa.", "The integral of the spin density's size, which is 0.75 μB per atom, changes by −3.91% when squeezed and by +3.70% when stretched, so d ln m/d ln V is 1.90. The net moment changes by +0.018 and −0.023 μB per formula unit."]}, "run_times": {"this_property": ["r²SCAN relaxation in a fixed cell, 3 runs (8 atoms, 686 k-points, spin-polarised): from 9 s (2 steps) to 15 s (3 steps) on 16 vCPUs (AMD EPYC), summing to 37 s."]}}